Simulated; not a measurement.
{"fragment": "CO", "formula": "CO", "covered_by": "Al(CH3)*, 6 in the cell, or 5.9 a nm²", "face": "RhAl(110)", "about": "Part of a network of reactions for the thermal atomic layer deposition of RhAl on itself. The slab was cut from the crystal at rev-vdW-DF2's lattice (a = 2.990 Å), and is 6.4 Å thick, with its lowest 50% of atoms held and Al and Rh outermost. In rev-vdW-DF2 it had the lowest surface energy of 8 endings of 5 low-index faces that aren't polar, each in its smallest cell, at chemical potentials midway between those of the film's equilibria with its two neighbouring solids. In rev-vdW-DF2's tests of this slab with Cl, CO and an adatom, a finer k-mesh than the energies' moved an energy of adsorption by up to 0.04 eV (2.3%), a wider cell (where the site was the same) by 0.009 eV (0.5%), and more held layers by 0.06 eV (3.7%), where the percentages are of those energies' mean size.", "method": "Plane-wave PAW DFT in our DFT code. rev-vdW-DF2 made the structures and vibrations, from starts that learned potentials proposed, and r²SCAN+rVV10, optB88-vdW and RPBE are single points on those structures. optB88-vdW is close kin to rev-vdW-DF2, so their agreement shows little. RPBE has no dispersion, so it binds large fragments too weakly, to the slab and to each other. A star marks what is adsorbed. Energies are electronic, with no zero-point energy unless they say so. PET-MAD ran with D3 dispersion. The slab is Al32Rh32, with its lowest 32 atoms held, in a cell of 1.01 nm² by 25 Å, with a dipole correction. Its k-mesh is 2×2 shifted for structures and 3×3 for energies, which are extrapolated from a Gaussian smearing of 0.2 eV. Each energy had a search for lower electronic states. rev-vdW-DF2's also tested for a magnet, and the other methods have spin only where it found one. In a bond or a structure the slab's atoms are marked (s) and the layer's (l), and z is from the slab's highest atom under the layer alone. Atoms count as bonded within 1.22 times the sum of their covalent radii plus 0.1 Å, and hollows of different stacking aren't told apart. Wavenumbers are with the slab held still, so by the reduced mass the stretch of a bond to one of its atoms is too low, by up to about half where that atom is much the lighter. The layer is held still too, so the stretch of a heavy atom's bond to one of its light atoms can be several times too low. The layer's copies are spectators, and whatever the equation names is added to them. Every structure has that same count, which stay whole on the slab but are arranged anew, and its energy is taken against the layer alone, as its own search arranged it, which needn't be the lowest way. What is added can squeeze the spectators into the rest of a small cell, which can cost more than on a wide face at this coverage. Only a metal atom that is added, bare or in a complex, may bond to spectators, and not if one of its ligands is their like. Any other bond to one counts as another species, and so as another step. Whether such a layer would form, or last at a process's temperature, isn't tested here.", "the_layer_alone_in_rev-vdW-DF2": {"copies_by_their_bonds": {"Al to 2 Al and 2 Rh": 6}}, "known_errors": ["Against 9 binding energies of H, O and small molecules on Ru, Rh and Ir, derived from measurements, the mean absolute error was 0.33 eV (29% of the mean size) in rev-vdW-DF2, 0.49 (43%) in r²SCAN+rVV10, 0.33 (29%) in optB88-vdW and 0.29 (25%) in RPBE. In rev-vdW-DF2, all of them were too strong. RPBE's error is mostly that of NH₃ and two alkanes, which it binds too weakly or not at all. In rev-vdW-DF2, 7 differences between them of over 0.2 eV (0.61 on average) were 25% off, and 100% had the right sign. So rev-vdW-DF2 missed our pass mark (0.2 eV and 25%, with differences under 50% off and 85% right in sign). Trends between faces are barely tested. No measured case had a halogen, a precursor or a large ligand, or was on Mo or a compound.", "That check is of clean faces. Among spectators only two values were checked, water's binding among O on Ru and CO's barrier to burning among O on Rh (with 0.44 of a layer, against the measured 0.5), and the mean absolute error was 0.18 eV (20% of the mean size) in rev-vdW-DF2, 0.33 (37%) in r²SCAN+rVV10, 0.18 (21%) in optB88-vdW and 0.27 (30%) in RPBE. These are too few for a pass.", "A lower arrangement may exist. A fragment that is no step's reactant has seldom had such a start.", "Of 161 random states and tops on covered faces, a search twice as long from another seed found one lower by over 0.1 eV for 29 (18%), by 1.12 eV at most, and only a higher one for 25. It found one for 1 of the 2 that had none.", "In 14 random cases with no spin in the narrower cells, VASP's r²SCAN+rVV10 gave the saddles' heights over their two ends within 0.008 eV of this program's on average (1.0% of their mean size), and 0.04 eV at worst."], "search": "The learned potential PET-MAD relaxed 72 starts, and then 32 changes to the lowest. Some were set aside, as it bonded to a spectator (3 starts). Another learned potential relaxed the lowest again. DFT relaxed 2 of the proposed structures.", "reaction": "CO(g) → CO*", "its_energy_eV": {"covered": {"rev-vdW-DF2": -1.01, "r²SCAN+rVV10": -1.22, "optB88-vdW": -0.93, "RPBE": -0.37, "range": "0.85 eV, 96% of their mean size (0.29 eV without RPBE)", "signs": "agree"}, "clean": {"rev-vdW-DF2": -1.88, "r²SCAN+rVV10": -2.06, "optB88-vdW": -1.81, "RPBE": -1.52}}, "rise_from_the_clean_face_eV": {"rev-vdW-DF2": 0.88, "r²SCAN+rVV10": 0.84, "optB88-vdW": 0.88, "RPBE": 1.15, "range": "0.31 eV, 33% of their mean size (0.04 eV without RPBE)", "signs": "agree"}, "in_rev-vdW-DF2": {"bonded": "C to 1 Rh", "bonded_on_the_clean_face": "C to 1 Rh", "bonds_to_the_slab_Å": {"C1–Rh(s)": [1.86]}, "own_bonds_Å": {"C1–O2": 1.16}, "bader_charge_e": -0.26, "bader_charges_e": {"C1": 0.89, "O2": -1.15}, "work_function_eV": {"the_layer_alone": 3.98, "with_it": 4.01}, "wavenumbers_cm-1": "56 72 405 415 434 1933", "to_the_nearest_spectators_Å": ["C1–Al(l) 4.23", "C1–Al(l) 4.23", "C1–Al(l) 4.33"], "structure_Å": "C1 0.00 0.00 1.87; O2 0.00 0.00 3.03; Rh(s) 0.00 0.00 0.01; Al(l) -2.36 3.51 1.88; Al(l) 2.36 -3.51 1.88; Al(l) 2.46 3.56 1.83"}, "run_times": ["a search for a fragment's layers with the learned potential PET-MAD (124 atoms): 4,062 s on 16 vCPUs (AMD EPYC).", "anneals by molecular dynamics, and relaxations with a learned potential, and not DFT (94 atoms): 53 s on one shared H100.", "relaxations with a learned potential, and not DFT, 2 runs (94 to 96 atoms): 2 to 3 s each on one shared H100.", "rev-vdW-DF2 relaxation of a slab in our DFT code, 7 runs (94 to 96 atoms): 65 to 203 s each on 16 vCPUs (AMD EPYC, Intel Xeon).", "rev-vdW-DF2 single point on a slab in our DFT code, with a search for lower electronic states, 3 runs (94 to 96 atoms): 23 to 273 s each on 16 vCPUs (AMD EPYC, Intel Xeon).", "a search for a fragment's poses with the learned potential PET-MAD (66 atoms): 90 s on 16 vCPUs (AMD EPYC).", "a search for a fragment's poses among spectators with the learned potential PET-MAD (96 atoms): 507 s on 16 vCPUs (Intel Xeon).", "r²SCAN+rVV10 single point on a slab in our DFT code, with a search for lower electronic states, 2 runs (94 to 96 atoms): 149 to 282 s each on 16 vCPUs (AMD EPYC, Intel Xeon).", "optB88-vdW single point on a slab in our DFT code, with a search for lower electronic states, 2 runs (94 to 96 atoms): 47 to 48 s each on 16 vCPUs (AMD EPYC).", "RPBE single point on a slab in our DFT code, with a search for lower electronic states, 2 runs (94 to 96 atoms): 26 to 44 s each on 16 vCPUs (AMD EPYC, Intel Xeon).", "rev-vdW-DF2 force constants of an adsorbate by finite differences in our DFT code (96 atoms): 109 s on 16 vCPUs (AMD EPYC)."]}